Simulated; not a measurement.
{"formula": "Th(SeO3)2", "space_group": "P2_1/c", "property": "relaxed structure and formation energy", "method": {"name": "r²SCAN", "program": "our DFT code", "known_error": "On oxides and halides in our tests, it missed measured formation enthalpies by 0.07 eV per atom and volumes by 1% on average. Its competing phases and elements may have used any of our builds. Put on one zero, their energies agreed within 0.13 meV per atom in nine of ten, but about one magnetic run in fifty ended in another state."}, "notes": ["A learned potential took the relaxation's first steps, and DFT finished it. No distortion of lower symmetry was looked for, except any that an order of spins or orbitals brings, so the crystal may be unstable against one.", "The values with spin–orbit coupling rest on a further run, with no atom moved. All the others leave it out. In our tests on ThN and ThTe, the coupling raised the formation energy by 0.01 eV per atom in our DFT code, but by 0.06 and 0.03 in VASP.", "The hull is built from a list of measured and predicted phases of these elements, in the same method. Most of those were relaxed by a learned potential and then loosely by DFT, which in a few left the potential's cell as it was.", "In our tests the cohesive energies of Th to Cm missed by up to 1 eV per atom.", "A label such as Se1 counts that element's sites, in the structure's order.", "The formation energy is relative to fcc Th, trigonal Se and O₂ molecules.", "Thorium has no stable isotope, so this crystal is radioactive.", "The gap in r²SCAN is typically 20 to 30% too narrow, by our tests."], "structure": {"cell": {"a": 7.206, "b": 10.872, "c": 8.734, "beta": 125.11}, "sites": [["Th", "4e", 0.245, 0.0983, 0.4843], ["Se", "4e", 0.1946, 0.7145, 0.9321], ["Se", "4e", 0.2884, 0.0673, 0.0663], ["O", "4e", 0.0122, 0.6022, 0.916], ["O", "4e", 0.06, 0.7425, 0.208], ["O", "4e", 0.1666, 0.0903, 0.1841], ["O", "4e", 0.3827, 0.6056, 0.9545], ["O", "4e", 0.4083, 0.2085, 0.0987], ["O", "4e", 0.4766, 0.0194, 0.7863]], "relaxed_in": "r²SCAN", "before_relaxation": {"source": "a calculated one from the Materials Project", "space_group": "P2_1/c", "cell": {"a": 7.202, "b": 10.879, "c": 8.674, "beta": 125.3}, "sites": [["Th", "4e", 0.2459, 0.0983, 0.485], ["Se", "4e", 0.196, 0.7148, 0.9352], ["Se", "4e", 0.2845, 0.0673, 0.061], ["O", "4e", 0.012, 0.6018, 0.916], ["O", "4e", 0.0611, 0.7411, 0.2087], ["O", "4e", 0.1638, 0.0904, 0.181], ["O", "4e", 0.3834, 0.6054, 0.9562], ["O", "4e", 0.4091, 0.2081, 0.0974], ["O", "4e", 0.481, 0.0215, 0.7911]]}}, "values": {"formation_energy_eV_per_atom": -1.972, "energy_above_hull_meV_per_atom": 0, "cohesive_energy_eV_per_atom": 5.09, "band_gap_eV": 4.54, "gap_is_direct": false, "least_direct_gap_eV": 4.6, "density_g_per_cm3": 5.77, "volume_Å3_per_atom": 15.55, "magnetic_order": "none", "formation_energy_with_spin_orbit_eV_per_atom": -1.97, "band_gap_with_spin_orbit_eV": 4.51, "least_direct_gap_with_spin_orbit_eV": 4.58, "dimensions_of_bonding": 3, "is_polar": false, "nearest_neighbours_Å": {"Se–O": 1.68, "Th–O": 2.33}, "neighbours": {"Th": "8 O at 2.33 to 2.60 Å", "Se1 and Se2": "3 O at 1.68 to 1.74 Å [SeO₃ trigonal pyramid]", "O1 and O4": "1 Se at 1.72 to 1.74 Å and 2 Th at 2.42 to 2.60 Å", "O2, O3, O5 and O6": "1 Se at 1.68 to 1.71 Å and 1 Th at 2.33 to 2.42 Å"}, "lowest_mixture_of_other_formulas": [{"formula": "Th(SeO3)(SeO4)", "space_group": "P2_1/c", "share_of_atoms": 0.889, "formation_energy_eV_per_atom": -1.812, "structure_is_from": "the Materials Project"}, {"formula": "ThO2", "space_group": "Fm-3m", "share_of_atoms": 0.067, "formation_energy_eV_per_atom": -4.194, "structure_is_from": "the Materials Project"}, {"formula": "Se", "share_of_atoms": 0.044}], "energy_above_that_mixture_meV_per_atom": -81}, "notes_on_the_results": {"notes": ["Through its 8 O, Th shares edges with 2 Th and 1 Se, and corners with 6 Se. Through its 3 O, Se1 shares an edge with 1 Th, and corners with 3 Th. Through its 3 O, Se2 shares corners with 3 Th.", "Another structure of this formula, one from the Materials Project in space group Pna2_1, lies 5 meV per atom above the crystal, which counts as a tie, and its volume is about 3% smaller.", "The relaxed crystal is itself among the listed phases, one from the Materials Project, and the Materials Project or the COD lists a sample in its space group.", "No moments survive from a start with parallel spins.", "The band gap is indirect, from the zone-boundary point k = (0.5, 0, 0) to Γ. The least direct gap lies at the zone-boundary point k = (0.5, 0, 0). Here k is in the reciprocal axes of the conventional cell."]}, "run_times": {"relaxation_and_ground_state": ["The learned potential PET-MAD, first guess at the structure, which DFT may not use (36 atoms): 22 s on 4 vCPUs (AMD EPYC).", "Our DFT code, r²SCAN single point, 2 runs (36 atoms): 16 s (20 k-points, spin-polarised) and 18 s (90 k-points) on 16 vCPUs (AMD EPYC).", "Our DFT code, r²SCAN single point (36 atoms, 12 k-points): 18 s on 4 vCPUs (AMD EPYC).", "Our DFT code, r²SCAN relaxation (36 atoms, 20 k-points, 7 steps): 21 s on 16 vCPUs (AMD EPYC).", "Our DFT code, r²SCAN single point with band energies, 3 runs (36 atoms, 20 k-points): from 13 s (bands at 27 k-points) to 32 s (bands at 61 k-points) on 16 vCPUs (AMD EPYC), summing to 58 s.", "Our DFT code, r²SCAN+SOC single point with band energies (36 atoms, 12 k-points, bands at 14 k-points): 39 s on 16 vCPUs (AMD EPYC).", "Together these used 43 vCPU-minutes."]}}